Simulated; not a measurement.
{"formula": "MgMnO(PO4)", "space_group": "Cc", "property": "piezoelectric response", "method": {"name": "r²SCAN+U (U = 1.7 eV on Mn), from the Berry phases and stresses of strained cells, the Born charges and the vibrations at Γ, at 0 K, with those charges from Berry phases, and with the electronic permittivity in HSE06, in its magnetic order", "program": "dft", "known_error": "In our tests of r²SCAN on three crystals like wurtzite, d₃₃ was 2 to 20% from the measured one, and a soft crystal's coefficients, or those whose electrons' and atoms' parts largely cancel, can be much further off; none of those tests was on a magnet."}, "notes": ["Perturbation theory here doesn't take r²SCAN with spin, so the electronic permittivity, on which k² and g rest in part, is HSE06's. In our tests HSE06's electronic permittivity was 5% below the measured one in MnO, and 7 to 25% below PBEsol+U's in four oxides.", "The coefficients are the independent ones of one domain, in Voigt's notation, with x along a and y in the plane of a and b. e is for a held strain, and d for a free crystal. Both change sign in the inverted crystal.", "The remaining notes are on the crystal's structure and ground state.", "In our tests on oxides, the gap in r²SCAN with a U missed measured ones by 0.5 eV on average, and was about as often too wide as too narrow.", "r²SCAN+U can choose the wrong magnetic order, or give one to a crystal that really has none."], "values": {"largest_longitudinal_e_C_per_m2": 0.97, "largest_longitudinal_d_pC_per_N": 5.4, "largest_shear_d_pC_per_N": 9.3, "size_of_hydrostatic_d_pC_per_N": 5.1, "largest_longitudinal_g_mV_m_per_N": 56.5, "largest_thickness_coupling_k2_percent": 4.7, "largest_shear_thickness_coupling_k2_percent": 2.6, "largest_clamped_film_e31f_C_per_m2": 0.75, "largest_harvesting_figure_GPa": 5.9, "e_C_per_m2": {"e11": -0.56, "e12": -0.18, "e13": 0.04, "e15": -0.04, "e24": -0.29, "e26": 0.1, "e31": -0.45, "e32": -0.06, "e33": -0.85, "e35": 0.34}, "d_pC_per_N": {"d11": -4.5, "d12": 0.5, "d13": 1.5, "d15": 0.8, "d24": -4.8, "d26": 1.0, "d31": -3.3, "d32": 3.4, "d33": -4.6, "d35": 3.3}, "elastic_constants_GPa": {"C11": 163, "C12": 100, "C13": 67.6, "C22": 184, "C23": 99.3, "C33": 199, "C44": 58.0, "C55": 64.9, "C66": 63.5, "C15": 18.3, "C25": 32.5, "C35": -17.2, "C46": -6.5}}, "structure": {"cell": {"a": 6.769, "b": 8.294, "c": 6.79, "beta": 113.69}, "sites": [["Mg", "4a", 0, 0.1823, 0], ["Mn", "4a", 0.0647, 0.4911, 0.7987], ["P", "4a", 0.0826, 0.1451, 0.5565], ["O", "4a", 0.0214, 0.2373, 0.7187], ["O", "4a", 0.0715, 0.4114, 0.0563], ["O", "4a", 0.1754, 0.2641, 0.4417], ["O", "4a", 0.2388, 0.0045, 0.668], ["O", "4a", 0.3898, 0.4501, 0.8932]], "relaxed_in": "r²SCAN+U (U = 1.7 eV on Mn)", "starting_structure": "a calculated one from the Materials Project"}, "ground_state": {"method": "r²SCAN+U", "program": "dft", "energy_above_hull_meV_per_atom": 46, "magnetic_order": "antiferromagnetic"}, "notes_on_the_results": {"notes": ["The longitudinal e is largest in size along (x, y, z) = (−0.28, 0.00, 0.96), at −0.97 C/m². Of that, −0.10 comes from the electrons with the atoms held, and −0.87 from the atoms' shifts.", "A plate's most nearly longitudinal thickness vibration has a coupling k² of up to 4.7%, with the plate's normal along (x, y, z) = (−0.27, 0.00, 0.96). Along it, the static permittivity with the cell held is 10.3, and the stiffness against stretching is 213 GPa. A shear thickness vibration's k² is up to 2.6%, with the normal along (x, y, z) = (−0.88, 0.00, 0.47). Its motion is along (x, y, z) = (0.64, 0.00, 0.77), with an e of 0.39 C/m² in size and a stiffness at zero field of 72.0 GPa. The static permittivity along that normal is 9.0.", "In a film that its substrate holds in the plane, the transverse coefficient e₃₁,f, which is the charge on its faces for a stretch in the plane, is up to 0.75 C/m² in size, with the film's normal along (x, y, z) = (0.69, 0.00, 0.73). With that normal, e₃₁,f is −0.75 C/m² for a stretch along (x, y, z) = (0.73, 0.00, −0.69), against +0.13 for one across that. Of the −0.75, −0.08 comes from the electrons with the atoms held, and −0.67 from the atoms' shifts, to which the vibration at 182 cm⁻¹ (48% Mg, 30% O and 18% Mn, by kinetic energy) gives −0.40. The harvesting figure e₃₁,f²/ε is up to 5.9 GPa, with the normal along (x, y, z) = (0.70, 0.00, 0.72), where the film's relative permittivity is 10.8.", "In size, the largest longitudinal d is 5.4 pC/N, along (x, y, z) = (−0.29, 0.00, 0.96). The largest voltage coefficient g of a plate with electrodes on its faces, which is d over the free crystal's permittivity, both along its normal, is 56.5 mV m/N, along (x, y, z) = (−0.34, 0.00, 0.94). The largest shear coefficient of any cut is 9.3 pC/N in size, with the field along (x, y, z) = (0.47, 0.00, 0.88), and the shear in the plane normal to the field. The hydrostatic coefficient, which is the polarisation that an equal pressure on all sides gives, is 5.1 pC/N in size.", "For comparison, the crystal was relaxed again and calculated wholly in PBEsol, with a U of 3.9 eV on Mn. Its volume there is 0.4% larger. Its gap on the k-mesh is then 1.08 eV. That gives a largest longitudinal e of 1.04 C/m² and d of 7.2 pC/N. That relaxation, and any run in PBEsol with phonons or Berry phases, count in this record's times, but not in its values."]}, "run_times": {"this_property": ["r²SCAN+U finite-difference Γ-point phonons with their ground state (32 atoms, 60 k-points, spin-polarised): 46 min on 16 vCPUs (Intel Xeon).", "r²SCAN+U single point with Berry-phase polarisation, 58 runs (32 atoms, spin-polarised): from 33 s (100 k-points) to 4.9 min (180 k-points) on 16 vCPUs, summing to 1.8 h.", "HSE06 single point (32 atoms, 24 k-points, spin-polarised): 5.7 min on 16 vCPUs (AMD EPYC).", "HSE06 DFPT permittivity and Born charges with their ground state (32 atoms, 24 k-points, further k-points of its own for the field's response, spin-polarised): 10 min on 32 vCPUs (Intel Xeon).", "PBEsol+U single point, 2 runs (32 atoms, 36 k-points, spin-polarised): 59 s each on 4 vCPUs (Intel Xeon).", "PBEsol+U single point (32 atoms, 120 k-points, spin-polarised): 20 s on 16 vCPUs (AMD EPYC).", "PBEsol+U search for the lowest filling of the orbitals (32 atoms, 8 k-points, spin-polarised, light settings): 24 s on 4 vCPUs (Intel Xeon).", "PBEsol+U relaxation (32 atoms, 36 k-points, spin-polarised, 7 steps): 20 s on 16 vCPUs (AMD EPYC).", "PBEsol+U single point with band energies, 2 runs (32 atoms, 120 k-points, spin-polarised): 51 s (bands at 25 k-points) and 1.9 min (bands at 70 k-points) on 16 vCPUs (Intel Xeon).", "PBEsol+U DFPT Γ-point phonons, permittivity and Born charges with their ground state (32 atoms, 60 k-points, further k-points of its own for the field's response, spin-polarised): 3.5 min on 16 vCPUs (AMD EPYC).", "PBEsol+U single point with Berry-phase polarisation, 9 runs (32 atoms, 100 k-points, spin-polarised): 15 to 38 s each on 16 vCPUs, summing to 3.6 min.", "Together these used 51 vCPU-hours."]}}